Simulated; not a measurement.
{"formula": "AgInGeSe4", "space_group": "I-4", "property": "lattice thermal conductivity", "of": {"temperature_K": 300}, "method": {"name": "the phonons' Boltzmann equation with three-phonon, four-phonon and isotope scattering, and wave-like tunnelling between branches, on forces from r²SCAN+rVV10", "program": "The DFT code, phono3py 4.13 and FourPhonon 1.3, with our own scripts for the force constants", "known_error": "In our test of r²SCAN near 300 K on 44 crystals that are bonded in three dimensions, it lay typically 13% above single crystals' measured values and 50% above polycrystals', and one in ten was off by a factor of 2."}, "notes": ["The crystal is taken as perfectly ordered, and any mixing of its elements on one kind of site, as in a solid solution, would usually lower the conductivity, and greatly if their masses differ widely.", "The conductivity is a mean over directions, for the perfect lattice as it is at 0 K, whether or not that survives to this temperature.", "The force constants were fitted to the forces in 206 randomly displaced supercells, with Born charges found by perturbation theory with r²SCAN.", "The strongest bonds set the cubic forces' share, which says little of a loosely held atom.", "The carriers' medians are weighted by the heat that each mode carries, and that of the free path needn't be the product of the other two. These medians follow whichever modes still carry the heat, so more scattering can raise them.", "Branches are counted from the lowest at each wavevector.", "The phonons' mesh has 1,694 wavevectors, and a listed mode's share of the heat is that of all its equivalent wavevectors together. The modes nearest Γ also stand for the longer waves that the mesh misses, so their shares, and those of the lowest frequencies, depend on the mesh.", "Tunnelling between branches is in the conductivity, and is left out of the shares of the heat and of the medians.", "Wavevectors q are in the reciprocal axes of the conventional cell.", "The remaining notes are on the crystal's structure and ground state.", "r²SCAN+rVV10 puts Cu's and Ag's filled d levels too high, so such a compound's gap is typically 0.6 to 1.1 eV too narrow, and can close."], "structure": {"cell": {"a": 5.772, "c": 10.904}, "sites": [["Ag", "2a", 0, 0, 0], ["In", "2c", 0, 0.5, 0.25], ["Ge", "2b", 0, 0, 0.5], ["Se", "8g", 0.2012, 0.2572, 0.6324]], "relaxed_in": "r²SCAN+rVV10", "starting_structure": "a calculated one from the Materials Project"}, "values": {"conductivity_W_per_m_K": 2.3, "conductivity_by_axis_W_per_m_K": {"a": 2.4, "b": 2.4, "c": 2.1}, "isotopically_pure_conductivity_W_per_m_K": 2.3, "conductivity_in_100_nm_grains_W_per_m_K": 1.3, "conductivity_by_axis_within_one_100_nm_grain_W_per_m_K": {"a": 1.4, "b": 1.4, "c": 1.2}, "frequency_below_which_heat_is_carried_in_100_nm_grains_cm-1": {"50%": 31, "90%": 62}, "percent_of_heat_by_the_lowest_three_branches_in_100_nm_grains": 81, "lattice_thermal_diffusivity_mm2_per_s": 1.5, "isochoric_heat_capacity_MJ_per_m3_K": 1.52, "heat_carriers": {"median_free_path_nm": 78, "median_speed_km_per_s": 1.7, "median_lifetime_ps": 43, "percent_of_heat_capacity_that_carries_half_the_heat": 0.58}, "frequency_below_which_heat_is_carried_cm-1": {"50%": 25, "90%": 50}, "percent_of_heat_by_frequency_cm-1": {"0 to 10": 6, "10 to 20": 26, "20 to 30": 30, "30 to 40": 21, "40 to 50": 7, "50 to 60": 4, "60 to 70": 2, "over 70": 4}, "percent_of_heat_by_branch": {"1": 35, "2": 27, "3": 27, "4": 2, "5": 2, "6": 2, "7 to 21": 4}, "modes_that_carry_the_most_heat": [{"branch": 3, "at": "q = (1/11, 0, 1/7)", "equivalent_wavevectors": 8, "frequency_cm-1": 23, "speed_km_per_s": 3.2, "lifetime_ps": 65, "percent_of_heat": 5.0}, {"branch": 3, "at": "q = (1/11, 0, 0)", "equivalent_wavevectors": 4, "frequency_cm-1": 16, "speed_km_per_s": 3.0, "lifetime_ps": 94, "percent_of_heat": 4.1}, {"branch": 1, "at": "q = (1/11, 0, 0)", "equivalent_wavevectors": 4, "frequency_cm-1": 11, "speed_km_per_s": 2.1, "lifetime_ps": 150, "percent_of_heat": 3.3}, {"branch": 1, "at": "q = (1/11, 0, 1/7)", "equivalent_wavevectors": 8, "frequency_cm-1": 10, "speed_km_per_s": 1.5, "lifetime_ps": 200, "percent_of_heat": 3.3}, {"branch": 3, "at": "q = (0, 0, 1/7)", "equivalent_wavevectors": 2, "frequency_cm-1": 13, "speed_km_per_s": 3.0, "lifetime_ps": 180, "percent_of_heat": 2.9}, {"branch": 3, "at": "q = (1/11, 1/11, 0)", "equivalent_wavevectors": 4, "frequency_cm-1": 25, "speed_km_per_s": 3.1, "lifetime_ps": 62, "percent_of_heat": 2.4}, {"branch": 3, "at": "q = (1/11, 1/11, 1/7)", "equivalent_wavevectors": 8, "frequency_cm-1": 30, "speed_km_per_s": 3.1, "lifetime_ps": 34, "percent_of_heat": 2.3}, {"branch": 2, "at": "q = (1/11, 0, 0)", "equivalent_wavevectors": 4, "frequency_cm-1": 11, "speed_km_per_s": 2.0, "lifetime_ps": 100, "percent_of_heat": 2.0}], "heat_capacity_weighted_anharmonic_linewidth_percent_of_frequency": 1.9, "cubic_forces_at_classical_thermal_displacements_percent_of_harmonic": 19, "four_phonon_percent_of_heat_carrying_phonons_scattering": 15, "tunnelling_percent_of_conductivity": 3}, "ground_state": {"method": "r²SCAN+rVV10", "program": "dft", "energy_above_hull_meV_per_atom": 0, "magnetic_order": "none"}, "notes_on_the_results": {"notes": ["The conductivity would be 18% higher without four-phonon scattering, and unchanged in the relaxation-time approximation.", "Our own correction for the longest sound waves, which phono3py's mesh samples poorly, gives 13% of the conductivity.", "The grains' walls are taken to scatter every phonon. The conductivity in grains includes 0.06 W/(m K) of tunnelling, which was calculated again with the walls' scattering added to the modes' widths. The values by axis within one grain include tunnelling.", "By the fitted force constants, the lowest optical mode at Γ is 46 cm⁻¹, moving the atoms mostly perpendicular to c, with 45% of its kinetic energy on Ag, 38% on Se and 18% on In; and the lowest mode of the waves that double the cell, at q = (1/2, 0, 1/2), is 36 cm⁻¹, with 40% of its kinetic energy on Se, 33% on Ag and 20% on In. Under 40 cm⁻¹ the fit can be off by tens of cm⁻¹, and can hide a weak instability. A mode can be low because its atoms are heavy, so these shares needn't show which atom is held most loosely.", "A separate calculation of its harmonic spectrum, by frozen waves, found no imaginary mode at its own wavevectors."]}, "run_times": {"this_property": ["Drawing of randomly displaced supercells: 2 s on 4 vCPUs (AMD EPYC).", "r²SCAN+rVV10 single point, 154 runs: from 6 s (28 atoms, 9 k-points) to 24 s (35 atoms, 16 k-points) on 16 vCPUs (AMD EPYC), summing to 29 min.", "r²SCAN+rVV10 single point, 56 runs: from 16 s (21 atoms, 9 k-points) to 29 s (28 atoms, 2×2×2 k-mesh) on 4 vCPUs (AMD EPYC), summing to 19 min.", "r²SCAN DFPT permittivity and Born charges with their ground state (7 atoms, 128 k-points, 432-point k-mesh for the density and further k-points of its own for the field's response): 40 s on 16 vCPUs (AMD EPYC).", "phono3py and FourPhonon, phonon Boltzmann transport with three-phonon scattering and randomly sampled four-phonon processes, after a fit of force constants to given forces (7 atoms, 1,694 three-phonon q-points): 5.9 min on 16 vCPUs (AMD EPYC).", "Together these used 11 vCPU-hours."]}}